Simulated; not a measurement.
{"formula": "BiCuW2O8", "space_group": "P-1", "property": "point defect", "of": {"defect": "Nb on W's site"}, "method": {"name": "r²SCAN supercell at one k-point, searched from several starting structures in PBEsol, relaxed in VASP, given its energies by single points in our DFT code, corrected for its size, and set against HSE06's band edges", "program": "VASP 6.6.1 for the supercells' structures, with our DFT code for their energies, our DFT code for the band edges and the permittivity, and pydefect 0.10.1 for the correction", "known_error": "Twenty-four acceptors' levels were 0.26 eV from measured ones on average, and mostly too deep, and localised holes were up to 0.8 eV too deep; formation energies were 0.5 eV off for Schottky and Frenkel pairs, nearly all in halides, and a like calculation of neutral oxygen vacancies was 0.8 eV off. All those tests but the oxygen vacancies' had VASP's energies for the supercells, and not our DFT code's. The cells weren't relaxed again in our DFT code, which would usually change the energies only slightly. A capture's relaxation and emission peak are more sensitive to that."}, "notes": ["Charges from +1 to −1 were calculated, in a supercell of 60 atoms whose images lie 9.5 Å apart. There, at one mean-value k-point, away from Γ, VASP relaxed twelve defect structures with PBEsol, and then, with r²SCAN, the best at each charge that the defect held. A relaxation stops, often at its first step in the second functional, once it is predicted to gain under 4 meV more in the first or 8 meV in the second, and that gain is counted. One that runs out of steps may have up to 50 meV left. The size correction (after Kumagai and Oba) uses a static permittivity of 20 to 78 by axis. Of two sites it is on the one that is lowest at a charge of −1, by 0.00 eV in PBEsol. Its other charges were started only there, and on another site its levels may differ.", "Where Nb has a partly filled d or f shell, its levels are less sure, since r²SCAN misplaces such a shell.", "Only the nearest neighbours are listed, so longer bonds may be left out.", "The remaining notes are on the crystal's structure and ground state.", "A measured crystal that otherwise matches it is reported with a distortion to a lower symmetry, which the calculated one lacks.", "r²SCAN binds monovalent Cu in oxides too weakly against divalent Cu and the metal, by about 0.1 eV for each Cu atom in our test against measurement. So it makes Cu₂O unstable against CuO and Cu, though the real one is stable.", "r²SCAN puts Cu's and Ag's filled d levels too high, so such a compound's gap is typically 0.8 to 1.5 eV too narrow, and can close.", "With spin–orbit coupling a gap in r²SCAN is usually too narrow, so it needn't be nearer the real one than the gap without."], "caution": "Some of these results are doubtful; see the notes after them.", "structure": {"cell": {"a": 5.01, "b": 6.052, "c": 6.161, "alpha": 109.45, "beta": 92.08, "gamma": 112.49}, "sites": [["Bi", "1a", 0, 0, 0], ["Cu", "1f", 0.5, 0, 0.5], ["W", "2i", 0.2443, 0.4767, 0.6667], ["O", "2i", 0.003, 0.254, 0.7759], ["O", "2i", 0.032, 0.6899, 0.6623], ["O", "2i", 0.4608, 0.2968, 0.5227], ["O", "2i", 0.4965, 0.7255, 0.9244]], "relaxed_in": "r²SCAN", "starting_structure": "a measured one from the Crystallography Open Database"}, "values": {"host_band_gap_eV": 2.35, "stable_charges": [0, -1], "further_charges_may_be_stable": true, "transition_levels": [{"charges": "0/-1", "above_valence_band_eV": 0.59, "below_conduction_band_eV": 1.76, "kind": "hole localised at the defect"}], "formation_energy_with_fermi_level_at_valence_band_top_eV": {"0": 0.22, "-1": 0.81}, "formation_energy_with_fermi_level_in_mid_gap_eV": -0.37, "growth_for_these_energies": {"favours_the_defect": "most", "chemical_potentials_from_elements_at_0_K_eV": {"Nb": -6.27, "W": -4.63}, "in_equilibrium_with": ["the phases into which the crystal would decompose, in its place", "elemental Cu", "solid CuO from the Materials Project", "solid WO₃ from the Materials Project", "solid Nb₁₂WO₃₃ from the Materials Project"]}, "unpaired_electrons": {"0": 1, "-1": 0}, "capture_of_a_carrier": {"charge_before": 0, "captures": "electron", "zero_phonon_line_eV": 1.76, "relaxation_energy_eV": 0.59, "mean_phonon_energy_meV": 42, "huang_rhys_factor": null, "classical_barrier_to_nonradiative_capture_eV": 0.58, "emission_peak_if_radiative_eV": 1.17, "emission_width_at_300_K_eV": 0.45}}, "ground_state": {"method": "r²SCAN", "program": "our DFT code", "energy_above_hull_meV_per_atom": 28, "magnetic_order": "none"}, "notes_on_the_results": {"notes": ["Aligned by the mean electrostatic potential, HSE06's valence-band top lies 0.72 eV below r²SCAN's, and its conduction-band bottom 0.33 eV above r²SCAN's, whose gap is 1.29 eV with the supercell's settings. These values leave out spin–orbit coupling, which narrows the ground state's gap by 0.41 eV. Unless it is said below, a deep level stays put while those edges move, so its depth changes by that edge's shift.", "The formation energies and levels are from single points in our DFT code with r²SCAN, at the same k-point, on the structures that VASP relaxed: the perfect cell's and the defect's at charges of +1 and −1, and also as the trapped hole distorts it. The elements' energies are our DFT code's too, as the chemical potentials are. The structures, the spins, the orbitals that decide which states count and the relaxation that follows a capture are VASP's. So are r²SCAN's own gap and band edges above, and the energy by which the perfect crystal traps a carrier, which therefore compares only roughly with the energies here.", "At the level (0/−1) the hole is localised on a single Cu (one with 3 O neighbours). Its energy is taken from the orbital that it empties, in the distorted cell with that orbital filled, since r²SCAN would spread it out, and moves with the valence-band top from r²SCAN to HSE06. It isn't known whether the defect can turn positive, since no starting structure put a second hole into the first one's distortion.", "At a charge of −1, it has 5 O at 1.87 to 2.20 Å, where W had 5 O at 1.77 to 2.10 Å. At a charge of 0 the defect has the localised hole. 71% of its orbital is on one Cu. The Cu's 3 bonds to O, of 1.87 to 2.11 Å, lengthen by between 0.00 and 0.03 Å. The Cu moves 0.22 Å relative to those neighbours.", "These energies put the crystal 28 meV per atom above its competing phases of other formulas, which is within the functional's error, so it is taken as level with them, which narrows the chemical potentials' range or fixes them.", "At a charge of 0 the defect can capture an electron from the conduction-band bottom, which frees 1.76 eV. The atoms then move, by 9.5 amu^½ Å in mass-weighted distance, and give 0.59 eV to phonons, so the emission peaks at 1.17 eV. Of that relaxation, 0.26 eV is the correction for the cell's size, mostly for the ions' polarisation beyond it. The motion and its forces are only those within the cell. By the forces that set off that motion, the phonons' mean energy is 42 meV, and so the Huang–Rhys factor is 14. That makes the band 0.37 eV wide at half its height in the cold, and 0.45 eV at 300 K. The two states' parabolas cross 0.58 eV up, which is the classical barrier to capture without light. Any error in HSE06's gap passes into these energies. Stiff modes rule the phonons' mean energy, and far softer ones the atoms' motion, so that Huang–Rhys factor can't be trusted. This isn't the light of a transition within Nb's own d or f shells, which wasn't calculated. The electron is taken from its band's edge, though by this method it first traps itself in this crystal, by 0.27 eV, which would lower the zero-phonon line by as much. In our tests in GaN, this method's emission peaks were 0.15 to 0.9 eV too low.", "With the Fermi level at the valence-band top, the formation energy is 3.10 eV at a charge of +1. By these runs that charge is never stable, and in a larger cell the defect may not keep it.", "O₂ is taken as no richer than at 1000 K and 1 bar, and all else is at 0 K. With the Fermi level less than 1.54 eV below the conduction-band bottom its energy is below zero, so it would form until it had pushed the Fermi level back.", "The remaining notes are on the crystal's structure and ground state.", "The crystal's relaxation began in space group P1 with 12 atoms in the primitive cell, and ended within 0.03 Å of the higher symmetry of space group P-1."]}, "run_times": {"this_property": ["Our DFT code, r²SCAN single point, 5 runs: from 11 s (12 atoms, 64 k-points) to 53 s (60 atoms, 1 k-point, charged cell) on 4 vCPUs, summing to 3.3 min.", "Our DFT code, r²SCAN single point (12 atoms, 240 k-points): 10 s on 16 vCPUs (AMD EPYC).", "Our DFT code, HSE06 single point with band energies (12 atoms, 120 k-points, bands at 5 k-points): 4.8 min on 16 vCPUs (AMD EPYC).", "Our DFT code, r²SCAN single point with band energies (12 atoms, 120 k-points, bands at 4 k-points): 25 s on 4 vCPUs (AMD EPYC).", "Our DFT code, r²SCAN DFPT Γ-point phonons, permittivity and Born charges with their ground state (12 atoms, 150 k-points, further k-points of its own for the field's response): 81 s on 16 vCPUs (AMD EPYC).", "pydefect, finite-size charge corrections, 23 runs: 2 to 4 s each on 4 vCPUs, summing to 56 s.", "Our DFT code, r²SCAN single point with band energies (12 atoms, 120 k-points, bands at 15 k-points): 33 s on 4 vCPUs (Intel Xeon).", "Its runs, timed or not, include those on the perfect crystal, and any on an element, but not those behind its hull of competing phases."]}}